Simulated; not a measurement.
{"formula": "La8AgGa2", "space_group": "C2/m", "property": "orbital make-up of the electronic states", "method": {"name": "r²SCAN, with Löwdin's projections of the states", "program": "our DFT code", "known_error": "In our tests on 61 crystals, our DFT code and VASP agreed within 0.05 eV on a centre and 1 point on a share nine times in ten, but another choice of orbitals often changes a share by 10 to 60% of itself, and typically moves a centre by 0.1 eV, or by 0.3 for an early metal's d and 0.7 for a metal's p."}, "notes": ["Our DFT code projects the states on free atoms' orbitals, made orthogonal by Löwdin's method, and our own script averages over energy, so counts and shares are approximate.", "A shell's centre is the mean energy of the middle 80% of its filled states, over all its element's atoms, and its marks are the means around their 10% and 90% points. Its count includes its share of the bonds, so a formally empty shell has one too.", "Energies are from the Fermi level, and states are counted down to −12 eV, or −17 for La 5d, Ga 4s and Ga 4p. A shell may have gaps between its marks, so its centre is a mean and needn't be a level. Weight in a distant band can pull a mark far out, and the centre too.", "Densities of states are of both spins, and are converged to about 5%, except beside narrow peaks and in dips. Those at the Fermi level are averaged over about 0.1 eV, so beside a steep edge they take in its tail.", "The rest of the states lies in shells that aren't named, such as most elements' outer s, or in no orbital, as between the atoms. Most metals' empty p shells aren't projected on, so their neighbours' counts and shares take in part of that weight.", "The d shell of La is wide enough to take in part of the neighbours' states, so its weight in the filled states and at the Fermi level can be too high.", "The f shell of La is empty in the free atom, so its count is mixed in from other states, and its weight in the filled states and at the Fermi level depends much on the projection."], "values": {"filled_shells": {"La 5d": {"electrons_per_atom": 2.3, "centre_eV": -1.18, "lower_mark_eV": -3.7, "upper_mark_eV": -0.2}, "La 4f": {"electrons_per_atom": 0.1, "centre_eV": -0.82, "lower_mark_eV": -3.2, "upper_mark_eV": -0.1}, "Ag 4d": {"electrons_per_atom": 9.7, "centre_eV": -5.37, "lower_mark_eV": -5.5, "upper_mark_eV": -5.3}, "Ga 4s": {"electrons_per_atom": 1.2, "centre_eV": -5.9, "lower_mark_eV": -6.1, "upper_mark_eV": -5.4}, "Ga 4p": {"electrons_per_atom": 2.1, "centre_eV": -1.44, "lower_mark_eV": -2.1, "upper_mark_eV": -0.5}}, "states_at_the_fermi_level_per_eV_per_atom": 0.88, "mean_states_per_eV_per_atom_in_ranges_from_the_fermi_level": {"−1.5 to 0 eV": 1.05, "−0.3 to 0 eV": 0.92, "0 to 0.3 eV": 1.07, "0 to 1.5 eV": 1.54}, "shares_at_the_fermi_level_percent": {"La 5d": 72, "La 4f": 9, "Ga 4p": 6, "Ag 4d": 1, "Ga 4s": 1, "the rest": 11}, "states_at_the_fermi_level_per_eV_per_atom_of_its_element": {"La 5d": 0.88, "La 4f": 0.11, "Ag 4d": 0.062, "Ga 4s": 0.026, "Ga 4p": 0.31}}, "structure": {"cell": {"a": 19.435, "b": 5.248, "c": 6.982, "beta": 103.95}, "sites": [["La", "4i", 0.0924, 0, 0.4659], ["La", "4i", 0.1623, 0, 0.971], ["La", "4i", 0.2924, 0, 0.7016], ["La", "4i", 0.4801, 0, 0.2228], ["Ag", "2a", 0, 0, 0], ["Ga", "4i", 0.3176, 0, 0.2684]], "relaxed_in": "r²SCAN", "starting_structure": "a calculated one from the Alexandria database"}, "ground_state": {"method": "r²SCAN", "program": "our DFT code", "energy_above_hull_meV_per_atom": 28, "magnetic_order": "none"}, "notes_on_the_results": {"notes": ["Within 1.5 eV of the Fermi level the density of states, per eV and atom and averaged over about 0.1 eV, is highest (2.88) at the upper end of that range. Within 1.5 eV of the Fermi level it is lowest (0.84) at the lower end of that range."]}, "run_times": {"this_property": ["Our DFT code, r²SCAN single point with density of states (11 atoms, 294 k-points, 1,690-point k-mesh for the density of states): 60 s on 16 vCPUs (AMD EPYC)."]}}